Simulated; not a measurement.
{"material": "Cs", "space_group": "Im-3m (229)", "method": "Plane-wave PAW DFT in our DFT code, on a perfect, fully ordered crystal, which may really be disordered, or stable only at another pressure or temperature. The main method, r²SCAN, relaxed it at 0 K within its space group, and searched its primitive cell for a lower electronic or magnetic state. Its Fermi surface is in r²SCAN, PBEsol, LAK (the meta-GGA of Lebeda, Aschebrock and Kümmel), HSE06 and r²SCAN with spin–orbit coupling, all from that structure and any moments, with no further search. Spin–orbit coupling is left out unless it's named. The interpolated bands were cut into sheets at a row of energies, for a thermal mean at 295 K, and Chambers's formula was summed over the electrons' semiclassical orbits on them, without magnetic breakdown. Except in any section on phonons, the scattering isn't calculated. Every state is assumed to have either the same mean free path λ or the same relaxation time, whose size then cancels from the weak-field Hall coefficient.", "definitions": "The Hall tensor R is that of E = (R B) × J, and is negative for electrons. Its mean is a third of its trace. The Hall density is 1/|eR|, from that mean, and counts the carriers only for a single round pocket. ρλ is the resistivity times an equal path, and its mean is that of the mean conductivity. The Hall mobility is the size of the mean R over the mean resistivity, so in an anisotropic metal it mixes directions. It's left out where the anisotropy is extreme, or puts it above the mobility for every choice of axes. The ballistic conductance is per area of the named plane. x lies along a, y in the plane of a and b, and z at right angles to both.", "tests": "Our tests, as shares of a Hall tensor's largest component (or of 0.5e-10 m³/C, if that is more), for assumed scattering: in the main method, finer meshes and sheets moved about 4,000 metals' tensors at 0 K by a median 0.3%, about one in 100 by over 10%, and the worst by 56%. Our own sum over the triangles stands in for the orbits where the usual sheets failed, where ρλ differs over tenfold between directions, or where the tensors at 0 and 295 K lie very far apart. In PBEsol, VASP with BoltzTraP2 repeated 131 cells of up to 8 atoms within a median 2.5% for equal paths and 5% for equal times, though a tenth were over about 20% off, and the worst 73%. The finer settings moved the mean transverse magnetoresistance at 100 T nm by a median 0.3% of itself and up to 20%, where it's over 0.001%. HSE06's k-mesh is twice as coarse as the others', and neither it nor the phonons' meshes were tested.", "lab_check": "Our Hall coefficients missed their lab check, which was fixed beforehand for equal paths. In 16 nonmagnetic elements at room temperature, the main method's differed from the measured ones by a median 59%, and had the wrong sign in 5 of the 14 that aren't near zero. For equal times they differed by 41%, with one of those signs wrong and another value near zero, and with the phonons' own scattering by 24% (in 15), with none wrong. Most of the measurements were taken at second hand, and one doubtful one was left out.", "series": ["Elemental metals: Hall coefficients"], "with_the_phonons'_scattering": {"method": "The linearised Boltzmann equation was solved at 295 K, at each functional's own 0 K lattice and without spin–orbit coupling, with harmonic phonons and their couplings from density-functional perturbation theory. It leaves out thermal expansion, anharmonicity, defects and all other scattering. The mean free path is ρλ over the resistivity, averaged over three axes.", "by_method": {"r²SCAN": {"Hall_coefficient_1e-10_m3_C": -7.47, "resistivity_uohm_cm": 9.32, "mean_free_path_nm": 33.7, "Hall_mobility_cm2_V_s": 80.0, "cell_lengths_A": [6.27, 6.27, 6.27]}, "PBEsol": {"Hall_coefficient_1e-10_m3_C": -6.21, "resistivity_uohm_cm": 29.7, "mean_free_path_nm": 9.65, "Hall_mobility_cm2_V_s": 21.0, "cell_lengths_A": [6.009, 6.009, 6.009]}, "RPBE": {"Hall_coefficient_1e-10_m3_C": -7.8, "resistivity_uohm_cm": 29.6, "mean_free_path_nm": 11.1, "Hall_mobility_cm2_V_s": 26.0, "cell_lengths_A": [6.409, 6.409, 6.409]}}, "the_resistivity's_lab_check": "This method passed its lab check on elemental metals. At room temperature the main method differed from the measured phonon-limited resistivities of 7 nonmagnetic cubic metals by 8% on average (6 too low), and gave no value for one hexagonal one. In the one magnet, whose scattering by spins it leaves out, it was 55% too low. It differed from less certain values for Ru by 13% on average (all too low)."}, "Hall_coefficient_at_295_K_for_assumed_scattering_1e-10_m3_C": {"r²SCAN": {"equal_mean_free_paths": -7.65, "equal_relaxation_times": -7.41}, "PBEsol": {"equal_mean_free_paths": -7.37, "equal_relaxation_times": -6.98}, "LAK": {"equal_mean_free_paths": -7.64, "equal_relaxation_times": -7.36}, "HSE06": {"equal_mean_free_paths": -7.65, "equal_relaxation_times": -7.37}, "r²SCAN with spin–orbit coupling": {"equal_mean_free_paths": -7.65, "equal_relaxation_times": -7.42}}, "its_mean_for_equal_paths": {"sign": "All 5 methods with a value have it negative, though they share that assumption.", "range_across_methods_1e-10_m3_C": 0.28, "as_percent_of_their_mean_size": 3.7}, "from_that_mean": {"r²SCAN": {"sign": "as of electrons", "Hall_density_1e22_per_cm3": 0.816, "Hall_density_per_atom": 1.01, "Hall_mobility_for_each_nm_of_path_cm2_V_s": 2.44}, "PBEsol": {"sign": "as of electrons", "Hall_density_1e22_per_cm3": 0.847, "Hall_density_per_atom": 1.04, "Hall_mobility_for_each_nm_of_path_cm2_V_s": 2.35}, "LAK": {"sign": "as of electrons", "Hall_density_1e22_per_cm3": 0.817, "Hall_density_per_atom": 1.01, "Hall_mobility_for_each_nm_of_path_cm2_V_s": 2.43}, "HSE06": {"sign": "as of electrons", "Hall_density_1e22_per_cm3": 0.816, "Hall_density_per_atom": 1.01, "Hall_mobility_for_each_nm_of_path_cm2_V_s": 2.44}, "r²SCAN with spin–orbit coupling": {"sign": "as of electrons", "Hall_density_1e22_per_cm3": 0.816, "Hall_density_per_atom": 1.01, "Hall_mobility_for_each_nm_of_path_cm2_V_s": 2.44}}, "by_band_in_r²SCAN_for_equal_paths": {"about": "The bands near the Fermi level, upwards in energy, but for those with next to no part. Two that a screw axis sticks together on a face of the zone count as one.", "bands": [{"percent_of_the_conductivity": 100.0, "part_of_the_mean_Hall_coefficient_1e-10_m3_C": -7.65}]}, "magnetoresistance": {"about": "The rise of the resistivity in a field, in % and to no finer than 0.001, for equal paths. It depends only on the field times the path. A mean is over fields and currents along x, y and z. These values have no lab check.", "transverse_mean": {"r²SCAN": {"100 T nm": 0.01, "1000 T nm": 0.35}, "PBEsol": {"100 T nm": 0.041, "1000 T nm": 1.3}, "LAK": {"100 T nm": 0.012, "1000 T nm": 0.41}, "HSE06": {"100 T nm": 0.011, "1000 T nm": 0.38}, "r²SCAN with spin–orbit coupling": {"100 T nm": 0.01, "1000 T nm": 0.34}}, "longitudinal_mean": {"r²SCAN": {"100 T nm": 0.007, "1000 T nm": 0.23}, "PBEsol": {"100 T nm": 0.039, "1000 T nm": 1.2}, "LAK": {"100 T nm": 0.008, "1000 T nm": 0.27}, "HSE06": {"100 T nm": 0.008, "1000 T nm": 0.29}, "r²SCAN with spin–orbit coupling": {"100 T nm": 0.007, "1000 T nm": 0.22}}}, "Fermi_surface": {"r²SCAN": {"rho_lambda_1e-16_ohm_m2": 31.4, "mean_speed_1e5_m_s": 6.34, "ballistic_conductance_1e15_S_m2": {"(001)": 0.242, "(110)": 0.236, "(111)": 0.242}}, "PBEsol": {"rho_lambda_1e-16_ohm_m2": 31.3, "mean_speed_1e5_m_s": 5.79, "ballistic_conductance_1e15_S_m2": {"(001)": 0.241, "(110)": 0.235, "(111)": 0.246}}, "LAK": {"rho_lambda_1e-16_ohm_m2": 31.4, "mean_speed_1e5_m_s": 6.38, "ballistic_conductance_1e15_S_m2": {"(001)": 0.242, "(110)": 0.236, "(111)": 0.242}}, "HSE06": {"rho_lambda_1e-16_ohm_m2": 31.4, "mean_speed_1e5_m_s": 6.84, "ballistic_conductance_1e15_S_m2": {"(001)": 0.241, "(110)": 0.236, "(111)": 0.243}}, "r²SCAN with spin–orbit coupling": {"rho_lambda_1e-16_ohm_m2": 31.4, "mean_speed_1e5_m_s": 6.34, "ballistic_conductance_1e15_S_m2": {"(001)": 0.242, "(110)": 0.236, "(111)": 0.242}}}, "at_0_K": {"Hall_coefficient_1e-10_m3_C": {"r²SCAN": {"equal_mean_free_paths": -7.68, "equal_relaxation_times": -7.42}}, "largest_change_of_a_component_with_finer_meshes_and_sheets_in_r²SCAN": {"equal_mean_free_paths": {"1e-10_m3_C": 0.003, "percent_of_the_largest_component": 0.0}, "equal_relaxation_times": {"1e-10_m3_C": 0.002, "percent_of_the_largest_component": 0.0}}}, "copper_calculated_likewise": {"Hall_coefficient_at_295_K_1e-10_m3_C": {"with_the_phonons'_scattering": {"r²SCAN": -0.399, "PBEsol": -0.389, "RPBE": -0.477}, "equal_mean_free_paths": {"r²SCAN": -0.357, "PBEsol": -0.358, "LAK": -0.35, "HSE06": -0.375}, "equal_relaxation_times": {"r²SCAN": -0.452, "PBEsol": -0.453, "LAK": -0.444, "HSE06": -0.472}}, "transverse_magnetoresistance_at_100_T_nm_percent": {"r²SCAN": 0.027, "PBEsol": 0.027, "LAK": 0.027, "HSE06": 0.028}}, "structure_in_r²SCAN": {"conventional_cell": {"lengths_A": [6.2705, 6.2705, 6.2705], "angles_deg": [90.0, 90.0, 90.0]}, "primitive_vectors_A": [[-3.1352, 3.1352, 3.1352], [3.1352, -3.1352, 3.1352], [3.1352, 3.1352, -3.1352]], "fractional_sites": [["Cs", 0.0, 0.0, 0.0]]}, "run_times": ["r²SCAN relaxation of the crystal, with a search for lower electronic states, in our DFT code (1 atoms): 59 s on 32 vCPUs (Intel Xeon).", "r²SCAN Fermi sheets at 295 K, with their orbits in a magnetic field, in our DFT code (1 atoms): 8 s on 16 vCPUs (AMD EPYC).", "r²SCAN Fermi sheets at 0 K, with their orbits in a magnetic field, in our DFT code, 2 runs (1 atoms): 5 to 6 s each on 16 vCPUs (AMD EPYC, AMD EPYC 9755).", "PBEsol Fermi sheets at 295 K, with their orbits in a magnetic field, in our DFT code (1 atoms): 16 s on 16 vCPUs (Intel Xeon).", "LAK Fermi sheets at 295 K, with their orbits in a magnetic field, in our DFT code (1 atoms): 12 s on 16 vCPUs (AMD EPYC).", "HSE06 Fermi sheets at 295 K, with their orbits in a magnetic field, in our DFT code (1 atoms): 26 s on 16 vCPUs (Intel Xeon).", "r²SCAN with spin–orbit coupling Fermi sheets at 295 K, with their orbits in a magnetic field, in our DFT code (1 atoms): 14 s on 16 vCPUs (AMD EPYC).", "r²SCAN phonons and their Hall coefficient, in our DFT code (1 atoms): 39 s on 32 vCPUs (AMD EPYC).", "PBEsol relaxation of the crystal, with a search for lower electronic states, in our DFT code (1 atoms): 10 s on 32 vCPUs (AMD EPYC).", "PBEsol phonons and their Hall coefficient, in our DFT code (1 atoms): 34 s on 32 vCPUs (AMD EPYC).", "RPBE relaxation of the crystal, with a search for lower electronic states, in our DFT code (1 atoms): 11 s on 32 vCPUs (AMD EPYC).", "RPBE phonons and their Hall coefficient, in our DFT code (1 atoms): 70 s on 32 vCPUs (AMD EPYC 9755)."]}